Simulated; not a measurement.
{"series": "Capture at the levels of Bi_Ge–v_Ge in germanium", "what_changes": "the charge", "about": "These values are gathered from the members' own records, and the series may have further members that aren't given here. A pair of members is compared in the methods that have both. The methods disagree on it if two put it in opposite orders, each by more than any stated margin, and it's otherwise too close to tell if one is within that margin. Signs are counted likewise. A percentage is null where the mean size is within the margin. Agreement between methods doesn't show that they're right.", "quantities": [{"quantity": "the level above the valence band, in eV", "methods_and_checks": ["DFT, in supercells of 120 to 224 sites, with the screened hybrid HSE06, r²SCAN with 1/ε∞ of exact exchange (DD-r²SCAN), the middle-range hybrid HISS and plain r²SCAN. Each has its own band edges and its own curves, along the line between the two charges' minima. A small v is a vacancy. HSE06's levels passed their lab check, missing 55 measured ones, mostly in Si, Ge and GaN, by 0.13 eV on average (10% of the gap), while HISS's and r²SCAN's failed it. HSE06's differences within a host missed by 0.14 eV, nearly their own mean size, its only three in oxides were about 0.4 eV too shallow, and no gate oxide or silicon nitride was checked."], "members": [{"member": "(0/-1)", "note": "Its own record has further notes.", "HSE06": 0.18, "HISS": 0.34}, {"member": "(-1/-2)", "note": "Its own record has further notes.", "HSE06": 0.38, "DD-r²SCAN": 0.35, "HISS": 0.6, "r²SCAN": 0.25}, {"member": "(-2/-3)", "note": "Its own record has further notes. It's outside the gap in r²SCAN.", "HSE06": 0.58, "DD-r²SCAN": 0.56, "HISS": 0.74, "r²SCAN": 0.47}], "agreement": {"all methods": {"on_each_member's_sign": {"disagree": 0}, "on_each_pair's_order": {"disagree": 0}}, "HISS against HSE06": {"on_each_member's_sign": {"disagree": 0}, "on_each_pair's_order": {"disagree": 0}, "mean_difference": 0.18, "mean_absolute_difference_as_percent_of_the_mean_size": 47.4, "mean_absolute_difference_in_changes_between_members_as_percent_of_their_mean_size": 15.0}, "DD-r²SCAN against HSE06": {"on_each_member's_sign": {"disagree": 0}, "on_each_pair's_order": {"disagree": 0}, "mean_difference": -0.025, "mean_absolute_difference_as_percent_of_the_mean_size": 5.2, "mean_absolute_difference_in_changes_between_members_as_percent_of_their_mean_size": 5.0}, "r²SCAN against HSE06": {"on_each_member's_sign": {"disagree": 0}, "on_each_pair's_order": {"disagree": 0}, "mean_absolute_difference_as_percent_of_the_mean_size": 25.0, "mean_absolute_difference_in_changes_between_members_as_percent_of_their_mean_size": 10.0}}}, {"quantity": "the mean of the two charges' relaxation energies, in eV", "methods_and_checks": ["DFT, in supercells of 120 to 224 sites, with the screened hybrid HSE06, r²SCAN with 1/ε∞ of exact exchange (DD-r²SCAN), the middle-range hybrid HISS and plain r²SCAN. Each has its own band edges and its own curves, along the line between the two charges' minima. A small v is a vacancy. These missed their lab check: 20 in HSE06, mostly in GaN, were too large by 0.17 eV on average (53% of their mean), as an offset and not a factor, though changes within a host were good to 28%."], "members": [{"member": "(0/-1)", "note": "Its own record has further notes."}, {"member": "(-1/-2)", "note": "Its own record has further notes."}, {"member": "(-2/-3)", "note": "Its own record has further notes."}]}, {"quantity": "the classical barrier to capturing an electron, in eV, where the level is in the gap and the curves give one under 2.5", "methods_and_checks": ["DFT, in supercells of 120 to 224 sites, with the screened hybrid HSE06, r²SCAN with 1/ε∞ of exact exchange (DD-r²SCAN), the middle-range hybrid HISS and plain r²SCAN. Each has its own band edges and its own curves, along the line between the two charges' minima. A small v is a vacancy. These missed their lab check: half of 16 in HSE06 were 0.12 to 2.3 eV where the measured activation energy is under 0.09, so a high one doesn't show that the real capture is slow."], "members": [{"member": "(0/-1)", "note": "Its own record has further notes. HSE06's and HISS's rest on an extended curve."}, {"member": "(-1/-2)", "note": "Its own record has further notes. HSE06's is 0.5 to 1.2, by where the extension begins. DD-r²SCAN's, HISS's and r²SCAN's rest on an extended curve. In HSE06 the range of the electron's barrier includes an extension from a point at which two orbitals seem to mix, which tends to be too high."}, {"member": "(-2/-3)", "note": "Its own record has further notes.", "HSE06": 0.08}]}, {"quantity": "the classical barrier to capturing a hole, in eV, where the level is in the gap and the curves give one under 2.5", "methods_and_checks": ["DFT, in supercells of 120 to 224 sites, with the screened hybrid HSE06, r²SCAN with 1/ε∞ of exact exchange (DD-r²SCAN), the middle-range hybrid HISS and plain r²SCAN. Each has its own band edges and its own curves, along the line between the two charges' minima. A small v is a vacancy. These missed their lab check: half of 16 in HSE06 were 0.12 to 2.3 eV where the measured activation energy is under 0.09, so a high one doesn't show that the real capture is slow."], "members": [{"member": "(0/-1)", "note": "Its own record has further notes. HSE06's is not found, as too few points count. HISS's rests on an extended curve."}, {"member": "(-1/-2)", "note": "Its own record has further notes. HSE06's, HISS's and r²SCAN's rest on an extended curve."}, {"member": "(-2/-3)", "note": "Its own record has further notes. HSE06's is not found, as too few points count."}]}]}